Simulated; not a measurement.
{"formula": "LiCaAlF6", "space_group": "P-31c", "property": "relaxed structure and ground state", "method": {"name": "BEEF-vdW", "program": "VASP 6.6.1", "in_general": "The crystal is relaxed with density functional theory in VASP, a plane-wave PAW code, using BEEF-vdW, a nonlocal van der Waals functional that was trained on molecules, solids and surfaces, with spin. DFT starts from a learned potential's guess (PET-MAD or PET-OMat) where that lies near the starting structure, and from the starting structure too where the guess goes far. A few collinear magnetic orders are tried wherever a moment survives, and the relaxation keeps the starting symmetry unless such an order lowers it. All this is at 0 K, for perfectly ordered crystals, without zero-point energy, spin–orbit coupling or a Hubbard U. VASP gives the energies, forces and stresses, and our own optimiser moves the atoms and the cell, with the stress corrected for the finite cutoff."}, "values": {"volume_Å3_per_atom": 12.31, "density_g_per_cm3": 2.82, "formation_energy_eV_per_atom": -3.719, "band_gap_eV": 7.87, "least_direct_gap_eV": 7.9, "magnetic_order": "none"}, "structure": {"cell": {"a": 5.114, "c": 9.781}, "sites": [["Li", "2c", "1/3", "2/3", 0.25], ["Ca", "2b", 0, 0, 0], ["Al", "2d", "2/3", "1/3", 0.25], ["F", "12i", 0.0313, 0.3769, 0.6432]], "relaxed_in": "BEEF-vdW", "starting_structure": "a measured one from the Crystallography Open Database", "before_relaxation": {"space_group": "P-31c", "cell": {"a": 5.007, "c": 9.642}, "sites": [["Li", "2c", "1/3", "2/3", 0.25], ["Ca", "2b", 0, 0, 0], ["Al", "2d", "2/3", "1/3", 0.25], ["F", "12i", 0.0311, 0.3769, 0.6434]]}}, "measured": ["Measured at an unlisted temperature: a = 5.007 Å and c = 9.642 Å (Crystallography Reports 38, 446, 1993; COD 9012618). The relaxed volume is 5.8% larger. In the measured cell, the relaxed fractional coordinates put every atom within 0.01 Å of its measured place."], "notes_on_the_results": {"notes": ["Relaxed LiCaAlF₆: space group P-31c, 18 atoms in the primitive cell, 12.31 Å³ per atom, 2.82 g/cm³", "Neighbours: Li has 6 F at 2.05 Å [LiF₆ octahedron, angles 76 to 96°]. Ca has 6 F at 2.32 Å [CaF₆ octahedron]. Al has 6 F at 1.84 Å [AlF₆ octahedron]. F has 1 Al at 1.84 Å, 1 Li at 2.05 Å and 1 Ca at 2.32 Å. The shortest Li–Al distance is 2.95 Å, Li–Ca 3.83 Å and Ca–Al 3.83 Å.", "Formation energy: −3.719 eV per atom, from bcc Li (space group Im-3m), fcc Ca (space group Fm-3m), fcc Al (space group Fm-3m) and F₂ molecules.", "Magnetism: no moments survive from a start with parallel spins.", "Band gap (BEEF-vdW): 7.87 eV, indirect, from a point near k = (0.33, 0.04, 0) to Γ. The least direct gap is 7.90 eV, at Γ. Here k is in the reciprocal axes of the conventional cell."]}, "run_times": {"this_calculation": ["VASP, BEEF-vdW single point, 2 runs (18 atoms): 41 s (32 k-points, spin-polarised, light settings) and 61 s (108 k-points) on 32 vCPUs.", "The learned potential PET-OMat, finite-difference Hessian to precondition DFT's relaxation (18 atoms): 11 s on 4 vCPUs (AMD EPYC).", "VASP, BEEF-vdW relaxation (18 atoms, 32 k-points, 3 steps): 89 s on 32 vCPUs (AMD EPYC).", "VASP, BEEF-vdW single point with band energies (18 atoms, 48 k-points, bands at 67 k-points): 97 s on 32 vCPUs (AMD EPYC).", "Together these used 2.6 vCPU-hours."]}}